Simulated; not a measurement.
{"formula": "C12H10MnN4O10", "space_group": "C2/c", "property": "phonon spectrum", "method": {"name": "harmonic phonons by finite displacements in r²SCAN+rVV10", "program": "The DFT code for the forces and phonopy 4.13 for the interpolation, with our own scripts for the force constants and sums", "known_error": "In our tests of r²SCAN on magnetic insulators, mostly with a U, the highest optical frequency at Γ, without any longitudinal shift, was typically 1% from the measured one and at worst 35% (17 crystals), and the entropy, which lacks the spins' part, up to 22% too low (4)."}, "notes": ["The force constants are from frozen waves at 6 distinct wavevectors, on a superlattice that is at least 16 Å across.", "The LO–TO splitting is from Born charges and ε∞ found by perturbation theory with PBEsol+U, on the crystal as relaxed in PBEsol+U, with a U of 3.9 eV on Mn, so the longitudinal modes and the highest frequency are less sure than the rest.", "The optical frequencies at Γ are without the shift of the longitudinal modes.", "The sums over the modes are given whether or not the crystal survives to each temperature, and leave out anharmonicity, thermal expansion and the spins' part.", "An instability between the calculated wavevectors could be missed, as could a weak one to a uniform strain.", "The Debye temperature is that of a Debye spectrum with the same mean frequency, and can lie far from the usual one, which rests on the sound waves.", "The dispersion's lines are in the reciprocal axes of the conventional cell, and run from Γ up to the wave that doubles the primitive cell. A point with * is interpolated, which is least sure for the lowest branches, and can make a real mode imaginary. At ζ = 0 the longitudinal modes have their shift for that direction. Only the lowest and the highest modes are listed, and … stands for the rest.", "Wavevectors q are in the reciprocal axes of the conventional cell.", "The remaining notes are on the crystal's structure and ground state.", "Without a U, the gap in r²SCAN+rVV10 of a compound with moments on an open d shell can be several times too narrow.", "r²SCAN+rVV10 can choose the wrong magnetic order, or give one to a crystal that really has none."], "caution": "Some of these results are doubtful; see the notes after them.", "values": {"has_imaginary_modes": null, "highest_frequency_cm-1": 3195, "optical_frequencies_at_gamma_cm-1": [39, 70, 70, 72, 75, 80, 80, 87, 94, 96, 96, 97, 104, 115, 116, 118, 122, 123, 125, 128, 133, 140, 143, 144, 145, 149, 151, 162, 162, 166, 174, 175, 177, 180, 183, 189, 193, 197, 198, 201, 204, 208, 209, 215, 218, 221, 236, 245, 248, 251, 256, 261, 271, 272, 275, 304, 307, 323, 324, 345, 345, 347, 351, 361, 364, 366, 367, 402, 413, 437, 441, 442, 443, 443, 445, 451, 452, 457, 461, 569, 573, 573, 575, 615, 615, 616, 619, 682, 685, 686, 688, 739, 739, 740, 740, 744, 748, 748, 753, 779, 781, 783, 787, 827, 828, 831, 833, 853, 854, 854, 855, 879, 883, 887, 888, 902, 904, 904, 906, 934, 936, 938, 939, 942, 949, 950, 955, 1011, 1014, 1018, 1020, 1020, 1022, 1025, 1027, 1092, 1093, 1094, 1094, 1144, 1144, 1145, 1147, 1215, 1219, 1219, 1222, 1234, 1239, 1242, 1243, 1248, 1250, 1252, 1252, 1266, 1266, 1270, 1271, 1384, 1385, 1388, 1393, 1409, 1410, 1410, 1416, 1452, 1452, 1452, 1453, 1471, 1471, 1471, 1473, 1520, 1523, 1524, 1562, 1562, 1562, 1562, 1562, 1586, 1592, 1596, 1601, 1610, 1614, 1619, 1635, 1690, 1690, 1695, 1699, 1722, 1725, 1728, 1731, 2081, 2084, 2088, 2094, 2339, 2352, 2369, 2423, 2727, 2728, 2732, 2750, 3177, 3177, 3178, 3178, 3194, 3194, 3194, 3194], "highest_longitudinal_frequency_at_gamma_cm-1": 3195, "frequencies_at_zone_boundary_cm-1": {"q = (1, 0, 0)": [32, 43, 50, 64, 71, 74, 75, 78, 78, 84, 88, 96, 102, 105, 105, 112, 115, 116, 124, 125, 128, 129, 130, 136, 136, 137, 143, 146, 152, 152, 163, 163, 165, 172, 174, 180, 189, 190, 192, 193, 196, 200, 205, 206, 211, 211, 212, 213, 223, 234, 239, 242, 242, 250, 265, 275, 275, 279, 290, 300, 322, 331, 347, 351, 352, 354, 367, 369, 371, 374, 402, 408, 430, 434, 442, 442, 444, 446, 452, 454, 458, 460, 573, 573, 576, 578, 616, 617, 617, 620, 683, 684, 684, 686, 732, 734, 742, 743, 745, 747, 748, 749, 780, 781, 781, 783, 830, 831, 838, 844, 854, 854, 854, 855, 883, 885, 890, 898, 900, 904, 908, 910, 937, 937, 938, 940, 942, 943, 948, 950, 1009, 1013, 1016, 1018, 1020, 1023, 1026, 1027, 1091, 1092, 1093, 1094, 1144, 1144, 1146, 1148, 1218, 1219, 1222, 1222, 1239, 1242, 1243, 1246, 1248, 1248, 1249, 1250, 1267, 1267, 1268, 1268, 1382, 1384, 1388, 1395, 1410, 1411, 1417, 1419, 1453, 1455, 1455, 1459, 1468, 1468, 1470, 1471, 1525, 1525, 1530, 1562, 1562, 1563, 1563, 1569, 1593, 1594, 1598, 1603, 1604, 1605, 1630, 1647, 1688, 1689, 1694, 1700, 1722, 1723, 1725, 1728, 2068, 2076, 2121, 2188, 2340, 2345, 2375, 2444, 2729, 2732, 2734, 2747, 3177, 3177, 3178, 3178, 3194, 3194, 3194, 3195], "q = (0, 0, 1/2)": [34, 34, 48, 48, 59, 59, 67, 67, 78, 78, 90, 90, 92, 92, 107, 107, 113, 113, 123, 123, 127, 127, 135, 135, 140, 140, 147, 147, 148, 148, 156, 156, 163, 163, 168, 168, 184, 184, 196, 196, 198, 198, 205, 205, 210, 210, 217, 217, 232, 232, 249, 249, 255, 255, 258, 258, 286, 286, 312, 312, 324, 324, 345, 345, 352, 352, 364, 364, 367, 367, 408, 408, 440, 440, 442, 442, 445, 445, 455, 455, 459, 459, 570, 570, 579, 579, 615, 615, 618, 618, 683, 683, 688, 688, 740, 740, 741, 741, 745, 745, 750, 750, 780, 780, 786, 786, 828, 828, 833, 833, 853, 853, 855, 855, 880, 880, 886, 886, 902, 902, 908, 908, 936, 936, 939, 939, 945, 945, 953, 953, 1012, 1012, 1019, 1019, 1021, 1021, 1027, 1027, 1093, 1093, 1094, 1094, 1144, 1144, 1147, 1147, 1218, 1218, 1220, 1220, 1237, 1237, 1242, 1242, 1251, 1251, 1251, 1251, 1266, 1266, 1270, 1270, 1386, 1386, 1392, 1392, 1409, 1409, 1414, 1414, 1452, 1452, 1454, 1454, 1471, 1471, 1473, 1473, 1523, 1523, 1558, 1558, 1562, 1562, 1562, 1562, 1589, 1589, 1600, 1600, 1619, 1619, 1624, 1624, 1689, 1689, 1698, 1698, 1723, 1723, 1731, 1731, 2086, 2086, 2100, 2100, 2345, 2345, 2435, 2435, 2727, 2727, 2746, 2746, 3177, 3177, 3178, 3178, 3194, 3194, 3194, 3194], "q = (1/2, 1/2, 1/2)": [37, 47, 48, 55, 62, 69, 74, 80, 84, 85, 91, 95, 103, 105, 106, 111, 113, 114, 121, 122, 128, 129, 132, 136, 136, 137, 139, 142, 148, 149, 150, 158, 167, 167, 171, 173, 185, 186, 196, 197, 198, 202, 202, 208, 209, 212, 219, 220, 226, 230, 245, 246, 251, 254, 256, 263, 282, 283, 294, 303, 324, 327, 341, 341, 353, 354, 363, 363, 370, 372, 418, 419, 422, 424, 443, 444, 445, 446, 454, 456, 457, 459, 572, 573, 575, 576, 616, 616, 618, 618, 683, 683, 685, 687, 734, 739, 743, 743, 745, 747, 747, 748, 779, 781, 783, 785, 830, 830, 833, 837, 853, 854, 855, 855, 883, 883, 889, 892, 903, 904, 905, 908, 934, 938, 938, 939, 943, 944, 950, 952, 1009, 1013, 1018, 1020, 1022, 1022, 1025, 1027, 1092, 1093, 1093, 1093, 1144, 1145, 1146, 1146, 1218, 1219, 1220, 1222, 1237, 1240, 1243, 1244, 1248, 1250, 1251, 1251, 1266, 1268, 1269, 1270, 1383, 1384, 1390, 1391, 1411, 1412, 1414, 1417, 1452, 1452, 1454, 1456, 1469, 1469, 1471, 1472, 1523, 1524, 1529, 1558, 1562, 1562, 1563, 1563, 1592, 1592, 1600, 1603, 1609, 1611, 1630, 1658, 1690, 1695, 1695, 1696, 1723, 1724, 1726, 1728, 2076, 2083, 2114, 2116, 2341, 2347, 2398, 2405, 2726, 2732, 2743, 2757, 3178, 3178, 3178, 3178, 3194, 3194, 3194, 3194], "q = (1/2, 1/2, 0)": [45, 51, 56, 64, 65, 68, 74, 77, 80, 85, 87, 90, 94, 99, 109, 110, 112, 115, 119, 122, 126, 126, 132, 134, 135, 138, 141, 143, 144, 152, 157, 164, 166, 171, 178, 180, 184, 185, 193, 196, 197, 201, 204, 204, 208, 213, 213, 217, 224, 235, 243, 246, 247, 261, 263, 264, 277, 278, 295, 303, 324, 325, 344, 345, 350, 352, 363, 365, 368, 371, 417, 421, 422, 426, 443, 443, 446, 446, 454, 454, 455, 460, 572, 573, 575, 577, 616, 616, 617, 618, 683, 684, 685, 686, 737, 738, 743, 744, 745, 746, 746, 748, 780, 781, 783, 784, 830, 830, 834, 836, 853, 854, 854, 855, 883, 884, 889, 892, 903, 904, 906, 907, 936, 936, 938, 939, 943, 944, 951, 951, 1011, 1011, 1019, 1020, 1022, 1022, 1025, 1027, 1092, 1092, 1093, 1094, 1144, 1144, 1146, 1147, 1218, 1219, 1221, 1221, 1238, 1238, 1243, 1244, 1248, 1249, 1251, 1252, 1266, 1268, 1269, 1269, 1386, 1387, 1388, 1388, 1410, 1411, 1414, 1417, 1452, 1453, 1454, 1457, 1468, 1469, 1471, 1472, 1523, 1526, 1538, 1544, 1562, 1562, 1563, 1563, 1588, 1595, 1599, 1603, 1610, 1615, 1646, 1646, 1692, 1693, 1695, 1695, 1724, 1726, 1726, 1727, 2079, 2084, 2117, 2118, 2339, 2348, 2375, 2417, 2728, 2733, 2734, 2767, 3177, 3178, 3178, 3178, 3194, 3194, 3194, 3194], "q = (1, 0, 1/2)": [54, 54, 58, 58, 68, 68, 70, 70, 86, 86, 87, 87, 100, 100, 107, 107, 120, 120, 123, 123, 130, 130, 136, 136, 143, 143, 147, 147, 150, 150, 158, 158, 166, 166, 173, 173, 188, 188, 195, 195, 198, 198, 206, 206, 214, 214, 216, 216, 226, 226, 240, 240, 250, 250, 261, 261, 278, 278, 296, 296, 328, 328, 345, 345, 356, 356, 367, 367, 374, 374, 404, 404, 431, 431, 442, 442, 445, 445, 453, 453, 458, 458, 574, 574, 576, 576, 616, 616, 619, 619, 684, 684, 685, 685, 732, 732, 744, 744, 745, 745, 749, 749, 781, 781, 782, 782, 830, 830, 841, 841, 854, 854, 854, 854, 886, 886, 894, 894, 903, 903, 907, 907, 937, 937, 939, 939, 942, 942, 949, 949, 1011, 1011, 1018, 1018, 1023, 1023, 1025, 1025, 1092, 1092, 1093, 1093, 1145, 1145, 1146, 1146, 1218, 1218, 1223, 1223, 1240, 1240, 1245, 1245, 1249, 1249, 1250, 1250, 1267, 1267, 1268, 1268, 1385, 1385, 1390, 1390, 1411, 1411, 1419, 1419, 1454, 1454, 1456, 1456, 1468, 1468, 1470, 1470, 1526, 1526, 1542, 1542, 1562, 1562, 1563, 1563, 1594, 1594, 1600, 1600, 1608, 1608, 1636, 1636, 1689, 1689, 1696, 1696, 1723, 1723, 1727, 1727, 2076, 2076, 2140, 2140, 2343, 2343, 2417, 2417, 2732, 2732, 2738, 2738, 3177, 3177, 3178, 3178, 3194, 3194, 3195, 3195]}, "dispersion_cm-1": {"(ζ, 0, 0)": {"ζ = 0": [0, 0, 0, 39, 70, 70, 72, 75, 80, 80, 87, 94, 96, 96, 97, 104, 115, 116, "…", 3178, 3194, 3194, 3194, 3195], "ζ = 1/2*": [26, 32, 48, 60, 69, 71, 73, 78, 79, 85, 88, 91, 96, 99, 104, "…", 3178, 3194, 3194, 3194, 3195], "ζ = 1": [32, 43, 50, 64, 71, 74, 75, 78, 79, 84, 88, 96, 102, 105, 105, "…", 3178, 3178, 3194, 3194, 3194, 3195]}, "(0, ζ, 0)": {"ζ = 0": [0, 0, 0, 39, 70, 70, 72, 75, 80, 80, 87, 94, 96, 96, 97, 104, 115, "…", 3178, 3194, 3194, 3194, 3194], "ζ = 1/2*": [40, 50, 59, 63, 65, 73, 74, 78, 79, 89, 90, 91, 94, 102, 103, "…", 3178, 3194, 3194, 3194, 3194], "ζ = 1": [32, 43, 50, 64, 71, 74, 75, 78, 79, 84, 88, 96, 102, 105, 105, "…", 3178, 3178, 3194, 3194, 3194, 3195]}, "(0, 0, ζ)": {"ζ = 0": [0, 0, 0, 39, 70, 70, 72, 75, 80, 80, 87, 94, 96, 96, 97, 104, 115, "…", 3178, 3194, 3194, 3194, 3194], "ζ = 1/4*": [20, 20, 35, 45, 64, 66, 68, 68, 77, 80, 89, 89, 96, 98, 103, "…", 3178, 3178, 3194, 3194, 3194, 3194], "ζ = 1/2": [34, 34, 48, 48, 59, 59, 67, 67, 78, 78, 90, 90, 92, 92, 107, 107, 113, 113, 123, 123, 127, 127, 135, 135, 140, 140, 147, 147, 148, 148, "…", 2746, 2746, 3177, 3177, 3178, 3178, 3194, 3194, 3194, 3194]}}, "density_of_states": {"bin_width_cm-1": 200, "percent_of_modes": [19, 13, 7, 9, 11, 7, 9, 10, 6, 0, 2, 1, 1, 2, 0, 4]}, "mean_frequency_cm-1": 945, "mean_frequency_by_element_cm-1": {"Mn": 186, "C": 918, "O": 487, "N": 726, "H": 1596}, "debye_temperature_of_the_mean_frequency_K": 1812, "widest_gap_cm-1": 399, "branch_groups": [{"branches": 62, "range_cm-1": [0, 331], "kinetic_energy_percent": {"O": 53, "C": 23, "N": 10}}, {"branches": 8, "range_cm-1": [340, 375], "kinetic_energy_percent": {"O": 53, "C": 27, "N": 11}}, {"branches": 12, "range_cm-1": [402, 466], "kinetic_energy_percent": {"O": 41, "C": 32, "N": 22}}, {"branches": 4, "range_cm-1": [569, 588], "kinetic_energy_percent": {"O": 51, "C": 30, "N": 15}}, {"branches": 4, "range_cm-1": [615, 620], "kinetic_energy_percent": {"C": 48, "N": 21, "O": 21}}, {"branches": 4, "range_cm-1": [682, 688], "kinetic_energy_percent": {"N": 61, "C": 25, "O": 11}}, {"branches": 8, "range_cm-1": [731, 753], "kinetic_energy_percent": {"C": 60, "O": 25}}, {"branches": 4, "range_cm-1": [779, 787], "kinetic_energy_percent": {"C": 74, "O": 16}}, {"branches": 4, "range_cm-1": [827, 844], "kinetic_energy_percent": {"O": 46, "C": 32, "H": 12}}, {"branches": 4, "range_cm-1": [853, 855], "kinetic_energy_percent": {"C": 82}}, {"branches": 8, "range_cm-1": [879, 910], "kinetic_energy_percent": {"H": 49, "C": 34, "O": 10}}, {"branches": 8, "range_cm-1": [933, 955], "kinetic_energy_percent": {"H": 82}}, {"branches": 8, "range_cm-1": [1009, 1029], "kinetic_energy_percent": {"H": 80, "C": 17}}, {"branches": 4, "range_cm-1": [1091, 1094], "kinetic_energy_percent": {"C": 51, "H": 31, "N": 15}}, {"branches": 4, "range_cm-1": [1143, 1149], "kinetic_energy_percent": {"C": 42, "N": 37, "O": 12}}, {"branches": 4, "range_cm-1": [1215, 1223], "kinetic_energy_percent": {"C": 47, "H": 36, "O": 11}}, {"branches": 8, "range_cm-1": [1234, 1253], "kinetic_energy_percent": {"H": 59, "C": 26}}, {"branches": 4, "range_cm-1": [1265, 1273], "kinetic_energy_percent": {"C": 52, "N": 38}}, {"branches": 4, "range_cm-1": [1382, 1397], "kinetic_energy_percent": {"C": 45, "H": 24, "O": 19, "N": 12}}, {"branches": 4, "range_cm-1": [1409, 1422], "kinetic_energy_percent": {"C": 58, "O": 28}}, {"branches": 4, "range_cm-1": [1451, 1459], "kinetic_energy_percent": {"C": 64, "H": 15, "O": 13}}, {"branches": 4, "range_cm-1": [1468, 1474], "kinetic_energy_percent": {"C": 61, "H": 24}}, {"branches": 8, "range_cm-1": [1520, 1572], "kinetic_energy_percent": {"C": 53, "N": 21, "H": 16, "O": 10}}, {"branches": 8, "range_cm-1": [1586, 1658], "kinetic_energy_percent": {"C": 73, "O": 14}}, {"branches": 4, "range_cm-1": [1688, 1701], "kinetic_energy_percent": {"H": 85}}, {"branches": 4, "range_cm-1": [1722, 1732], "kinetic_energy_percent": {"H": 86}}, {"branches": 4, "range_cm-1": [2067, 2198], "kinetic_energy_percent": {"H": 77, "O": 16}}, {"branches": 2, "range_cm-1": [2338, 2352], "kinetic_energy_percent": {"H": 88, "O": 11}}, {"branches": 2, "range_cm-1": [2369, 2470], "kinetic_energy_percent": {"H": 88}}, {"branches": 4, "range_cm-1": [2726, 2778], "kinetic_energy_percent": {"H": 96}}, {"branches": 4, "range_cm-1": [3177, 3178], "kinetic_energy_percent": {"H": 92}}, {"branches": 4, "range_cm-1": [3194, 3195], "kinetic_energy_percent": {"H": 91}}], "zero_point_energy_meV_per_atom": 175.7, "vibrational_free_energy_meV_per_atom": {"50 K": 176, "100 K": 174, "200 K": 169, "298 K": 159, "600 K": 108, "1000 K": 0}, "vibrational_entropy_J_per_K_mol_atoms": {"50 K": 1.0, "100 K": 3.3, "200 K": 7.7, "298 K": 11.4, "600 K": 20.9, "1000 K": 30.5}, "isochoric_heat_capacity_J_per_K_mol_atoms": {"50 K": 2.1, "100 K": 4.7, "200 K": 8.0, "298 K": 10.6, "600 K": 16.7, "1000 K": 20.6}, "isochoric_specific_heat_at_298_K_J_per_g_K": 0.926, "mean_on_site_force_constant_N_per_m": {"Mn": 144, "C": 821, "O": 455, "N": 629, "H": 194}, "rms_displacement_along_one_axis_at_298_K_Å": null, "rms_displacement_along_one_axis_at_0_K_Å": null, "rms_displacement_by_axis_at_298_K_Å": null}, "structure": {"cell": {"a": 14.279, "b": 8.247, "c": 12.837, "beta": 114.11}, "sites": [["Mn", "4e", 0, 0.0112, 0.25], ["C", "8f", 0.0085, 0.1873, 0.9542], ["C", "8f", 0.0174, 0.2754, 0.4687], ["C", "8f", 0.0568, 0.3183, 0.1514], ["C", "8f", 0.1161, 0.1336, 0.9784], ["C", "8f", 0.1599, 0.1885, 0.6743], ["C", "8f", 0.185, 0.2819, 0.5989], ["O", "8f", 0.0851, 0.2071, 0.2245], ["O", "8f", 0.0789, 0.4654, 0.1697], ["O", "8f", 0.1278, 0.0401, 0.9071], ["O", "8f", 0.1427, 0.4405, 0.872], ["O", "8f", 0.186, 0.1846, 0.0687], ["N", "8f", 0.0631, 0.1453, 0.6478], ["N", "8f", 0.1139, 0.3253, 0.4977], ["H", "8f", 0.1196, 0.516, 0.289], ["H", "8f", 0.1365, 0.4676, 0.4222], ["H", "8f", 0.2174, 0.1519, 0.7568], ["H", "8f", 0.2174, 0.3905, 0.9029], ["H", "8f", 0.2628, 0.3237, 0.6215]], "relaxed_in": "r²SCAN+rVV10", "starting_structure": "a measured one from the Crystallography Open Database"}, "ground_state": {"method": "r²SCAN+rVV10", "program": "dft", "energy_above_hull_meV_per_atom": 192, "magnetic_order": "antiferromagnetic", "kind_of_order_is_decided_in_this_method": false}, "notes_on_the_results": {"notes": ["The zone's boundary is listed only where a wave doubles the cell. The softest mode there has 48% of its kinetic energy on O, 21% on C, 15% on Mn and 12% on N.", "A mode at Γ or on the zone's boundary is too soft, beside the calculation's noise, to be sure of its frequency or that it's real, so the displacements are unsettled and may be far off, and the sums at 50 to 200 K are less sure than the rest.", "The forces are those of its calculated antiferromagnetic order at 0 K.", "The remaining notes are on the crystal's structure and ground state.", "Its volume ends 5% smaller than in the measured structure from which it began. The calculation leaves out thermal and zero-point expansion.", "The magnetic order is undecided, since the lowest states are too close to rank with confidence.", "The gap depends on the order: in r²SCAN+rVV10 and on the same k-points, another state, with a net moment of 5.0 μB per formula unit, has a gap that is 0.09 eV narrower."]}, "run_times": {"this_property": ["r²SCAN+rVV10 single point, 503 runs (spin-polarised): from 66 s (74 atoms, 4×4×4 k-mesh) to 11 min (148 atoms, 32 k-points) on 16 vCPUs, summing to 33 h.", "PBEsol+U single point (74 atoms, 15 k-points, spin-polarised): 21 s on 16 vCPUs (Intel Xeon).", "PBEsol+U relaxation, 3 runs (74 atoms, spin-polarised): from 25 s (15 k-points, 2 steps) to 92 s (15 k-points, 13 steps) on 16 vCPUs (Intel Xeon), summing to 3.1 min.", "PBEsol+U single point with band energies, 2 runs (74 atoms, 63 k-points, spin-polarised): 1.9 min (bands at 35 k-points) and 3.2 min (bands at 59 k-points) on 16 vCPUs (Intel Xeon).", "PBEsol+U DFPT permittivity and Born charges with their ground state (74 atoms, 24 k-points, further k-points of its own for the field's response, spin-polarised): 2.6 min on 16 vCPUs (Intel Xeon).", "phonopy, phonon spectrum and thermal properties from given force constants (74 atoms): 42 s on 4 vCPUs (AMD EPYC).", "phonopy, phonon density of states from given force constants (74 atoms): 15 s on 4 vCPUs (AMD EPYC).", "phonopy, phonon dispersion from given force constants (74 atoms): 4 s on 4 vCPUs (AMD EPYC).", "Together these used 529 vCPU-hours."]}}